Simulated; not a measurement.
{"series": "added H, on bare NiAl(110)", "what_changes": "the coverage", "about": "These values are gathered from the members' own records, and the series may have further members that aren't given here. A pair of members is compared in the methods that have both. The methods disagree on it if two put it in opposite orders, each by more than any stated margin, and it's otherwise too close to tell if one is within that margin. Signs are counted likewise. A percentage is null where the mean size is within the margin. Agreement between methods doesn't show that they're right.", "quantities": [{"quantity": "the mean energy of 1/2 H₂(g) → H(surface), in eV", "methods_and_checks": ["r²SCAN+rVV10, on the lowest structures that a search on learned potentials and DFT's relaxations found. A mean or a change counts from the starting surface. RPBE and rev-vdW-DF2 are single points on the r²SCAN+rVV10 structures and lattice, and of those only rev-vdW-DF2 has dispersion. The cell keeps the untreated lattice, so a modified layer can be strained. Energies have no zero-point, thermal or spin–orbit terms, and none is a barrier. Against measurements, r²SCAN+rVV10 overbound atoms on metals by a mean 12% of their bonds (28% for halogens), where RPBE erred by 5%, and its shifts of levels were off by 38%. Both missed our marks."], "members": [{"member": "1.1 per nm², or 1/8 for each (1×1) cell of the unreconstructed face", "note": "The added atoms lie on the surface, and break none of its back bonds.", "r²SCAN+rVV10": -0.44, "RPBE": -0.17, "rev-vdW-DF2": -0.29}, {"member": "4.3 per nm², or 1/2 for each (1×1) cell of the unreconstructed face", "note": "The added atoms lie on the surface, and break none of its back bonds.", "r²SCAN+rVV10": -0.44, "RPBE": -0.17, "rev-vdW-DF2": -0.3}, {"member": "8.7 per nm², or 1 for each (1×1) cell of the unreconstructed face", "note": "The added atoms lie on the surface, and break none of its back bonds.", "r²SCAN+rVV10": -0.37, "RPBE": -0.11, "rev-vdW-DF2": -0.23}, {"member": "13.0 per nm², or 3/2 for each (1×1) cell of the unreconstructed face", "note": "The added atoms lie on the surface, and break none of its back bonds.", "r²SCAN+rVV10": -0.28, "RPBE": -0.04, "rev-vdW-DF2": -0.16}, {"member": "17.3 per nm², or 2 for each (1×1) cell of the unreconstructed face", "note": "The added atoms lie on the surface, and break none of its back bonds.", "r²SCAN+rVV10": -0.23, "RPBE": 0.01, "rev-vdW-DF2": -0.12}, {"member": "26.0 per nm², or 3 for each (1×1) cell of the unreconstructed face", "note": "Back bonds broken in the cell: 12. Added atoms that lie beneath a neighbour: 6. Atoms other than H, N, O, S and halogens that lie over 1.2 Å from the starting places that they best match: 2 Al (up to 2.4 Å; 2 lifted by over 1.5 Å, and at most 1.9) and 2 Ni (up to 2.4 Å). New bonds among the surface's own atoms: 4 Ni–Ni.", "r²SCAN+rVV10": -0.04, "RPBE": 0.17, "rev-vdW-DF2": 0.04}], "agreement": {"margin": 0.03, "all methods": {"on_each_member's_sign": {"agree": 4, "disagree": 1, "too_close_to_tell": 1}, "on_each_pair's_order": {"agree": 14, "disagree": 0, "too_close_to_tell": 1}}, "RPBE against r²SCAN+rVV10": {"on_each_member's_sign": {"agree": 4, "disagree": 1, "too_close_to_tell": 1}, "on_each_pair's_order": {"agree": 14, "disagree": 0, "too_close_to_tell": 1}, "mean_difference": 0.248, "mean_absolute_difference_as_percent_of_the_mean_size": 82.8, "mean_absolute_difference_in_changes_between_members_as_percent_of_their_mean_size": 15.1}, "rev-vdW-DF2 against r²SCAN+rVV10": {"on_each_member's_sign": {"agree": 5, "disagree": 1}, "on_each_pair's_order": {"agree": 14, "disagree": 0, "too_close_to_tell": 1}, "mean_difference": 0.123, "mean_absolute_difference_as_percent_of_the_mean_size": 41.1, "mean_absolute_difference_in_changes_between_members_as_percent_of_their_mean_size": 16.9}}}, {"quantity": "the change of the work function, in eV", "methods_and_checks": [{"for": ["1.1 per nm², or 1/8 for each (1×1) cell of the unreconstructed face", "4.3 per nm², or 1/2 for each (1×1) cell of the unreconstructed face", "8.7 per nm², or 1 for each (1×1) cell of the unreconstructed face", "13.0 per nm², or 3/2 for each (1×1) cell of the unreconstructed face", "17.3 per nm², or 2 for each (1×1) cell of the unreconstructed face"], "about": "r²SCAN+rVV10, on the lowest structures that a search on learned potentials and DFT's relaxations found. A mean or a change counts from the starting surface. RPBE and rev-vdW-DF2 are single points on the r²SCAN+rVV10 structures and lattice, and of those only rev-vdW-DF2 has dispersion. The cell keeps the untreated lattice, so a modified layer can be strained. Energies have no zero-point, thermal or spin–orbit terms, and none is a barrier. Against measurements, r²SCAN+rVV10 overbound atoms on metals by a mean 12% of their bonds (28% for halogens), where RPBE erred by 5%, and its shifts of levels were off by 38%. Both missed our marks."}, {"for": ["26.0 per nm², or 3 for each (1×1) cell of the unreconstructed face"], "about": "r²SCAN+rVV10, on the lowest structures that a search on learned potentials and DFT's relaxations found. A mean or a change counts from the starting surface. RPBE and rev-vdW-DF2 are single points on the r²SCAN+rVV10 structures and lattice, and of those only rev-vdW-DF2 has dispersion. The cell keeps the untreated lattice, so a modified layer can be strained. Energies have no zero-point, thermal or spin–orbit terms, and none is a barrier. Against measurements, r²SCAN+rVV10 overbound atoms on metals by a mean 12% of their bonds (28% for halogens), where RPBE erred by 5%, and its shifts of levels were off by 38%. Both missed our marks. A rebuilt layer's shift of levels depends on the structure that its search ended in, which all the methods share. In 76 such layers a second search moved it by a mean 22% (0.24 eV) in r²SCAN+rVV10, and by up to 2 eV, with a change of sign. It moved 78 plain overlayers' shifts by a mean 4%, and seven of those by 0.05 to 0.5 eV."}], "members": [{"member": "1.1 per nm², or 1/8 for each (1×1) cell of the unreconstructed face", "r²SCAN+rVV10": -0.06, "RPBE": -0.05, "rev-vdW-DF2": -0.05}, {"member": "4.3 per nm², or 1/2 for each (1×1) cell of the unreconstructed face", "r²SCAN+rVV10": -0.24, "RPBE": -0.21, "rev-vdW-DF2": -0.2}, {"member": "8.7 per nm², or 1 for each (1×1) cell of the unreconstructed face", "r²SCAN+rVV10": -0.55, "RPBE": -0.48, "rev-vdW-DF2": -0.45}, {"member": "13.0 per nm², or 3/2 for each (1×1) cell of the unreconstructed face", "r²SCAN+rVV10": -0.38, "RPBE": -0.31, "rev-vdW-DF2": -0.28}, {"member": "17.3 per nm², or 2 for each (1×1) cell of the unreconstructed face", "r²SCAN+rVV10": -0.37, "RPBE": -0.29, "rev-vdW-DF2": -0.26}, {"member": "26.0 per nm², or 3 for each (1×1) cell of the unreconstructed face", "r²SCAN+rVV10": -0.25, "RPBE": -0.16, "rev-vdW-DF2": -0.17}], "agreement": {"margin": 0.03, "all methods": {"on_each_member's_sign": {"agree": 6, "disagree": 0}, "on_each_pair's_order": {"agree": 13, "disagree": 0, "too_close_to_tell": 2}}, "RPBE against r²SCAN+rVV10": {"on_each_member's_sign": {"agree": 6, "disagree": 0}, "on_each_pair's_order": {"agree": 13, "disagree": 0, "too_close_to_tell": 2}, "mean_difference": 0.0583, "mean_absolute_difference_as_percent_of_the_mean_size": 18.9, "mean_absolute_difference_in_changes_between_members_as_percent_of_their_mean_size": 18.4}, "rev-vdW-DF2 against r²SCAN+rVV10": {"on_each_member's_sign": {"agree": 6, "disagree": 0}, "on_each_pair's_order": {"agree": 13, "disagree": 0, "too_close_to_tell": 2}, "mean_difference": 0.0733, "mean_absolute_difference_as_percent_of_the_mean_size": 23.8, "mean_absolute_difference_in_changes_between_members_as_percent_of_their_mean_size": 23.4}}}, {"quantity": "the energy to take off Ni(g), in eV", "methods_and_checks": ["r²SCAN+rVV10. Each value is one local removal from the lowest structure that a search found, with ligands from within 5 Å. What stays behind was only relaxed, so a value is an upper bound, and can jump by several eV between members with the atom that was within reach and how well its hole heals. All the methods share those structures, so their agreement doesn't make such a jump a trend in etching. None has been checked against a measurement. RPBE and rev-vdW-DF2 are single points on the r²SCAN+rVV10 structures and lattice, and of those only rev-vdW-DF2 has dispersion. The cell keeps the untreated lattice, so a modified layer can be strained. Energies have no zero-point, thermal or spin–orbit terms, and none is a barrier."], "members": [{"member": "1.1 per nm², or 1/8 for each (1×1) cell of the unreconstructed face", "note": "Bonds cut: 6 Al–Ni and 1 Ni–H.", "r²SCAN+rVV10": 5.79, "RPBE": 5.1, "rev-vdW-DF2": 5.81}, {"member": "4.3 per nm², or 1/2 for each (1×1) cell of the unreconstructed face", "note": "Bonds cut: 6 Al–Ni and 1 Ni–H.", "r²SCAN+rVV10": 5.81, "RPBE": 5.09, "rev-vdW-DF2": 5.81}, {"member": "8.7 per nm², or 1 for each (1×1) cell of the unreconstructed face", "note": "Bonds cut: 6 Al–Ni and 2 Ni–H.", "r²SCAN+rVV10": 5.51, "RPBE": 4.76, "rev-vdW-DF2": 5.49}, {"member": "13.0 per nm², or 3/2 for each (1×1) cell of the unreconstructed face", "note": "Bonds cut: 6 Al–Ni, 1 Ni–Ni and 2 Ni–H.", "r²SCAN+rVV10": 5.57, "RPBE": 4.76, "rev-vdW-DF2": 5.57}, {"member": "17.3 per nm², or 2 for each (1×1) cell of the unreconstructed face", "note": "Bonds cut: 6 Al–Ni, 1 Ni–Ni and 3 Ni–H.", "r²SCAN+rVV10": 5.55, "RPBE": 4.82, "rev-vdW-DF2": 5.53}, {"member": "26.0 per nm², or 3 for each (1×1) cell of the unreconstructed face", "note": "Bonds cut: 6 Al–Ni, 3 Ni–H and 1 Ni–Ni.", "r²SCAN+rVV10": 5.57, "RPBE": 4.71, "rev-vdW-DF2": 5.49}], "agreement": {"margin": 0.03, "all methods": {"on_each_member's_sign": {"agree": 6, "disagree": 0}, "on_each_pair's_order": {"agree": 9, "disagree": 2, "too_close_to_tell": 4}}, "RPBE against r²SCAN+rVV10": {"on_each_member's_sign": {"agree": 6, "disagree": 0}, "on_each_pair's_order": {"agree": 9, "disagree": 1, "too_close_to_tell": 5}, "mean_difference": -0.76, "mean_absolute_difference_as_percent_of_the_mean_size": 13.5, "mean_absolute_difference_in_changes_between_members_as_percent_of_their_mean_size": 51.4}, "rev-vdW-DF2 against r²SCAN+rVV10": {"on_each_member's_sign": {"agree": 6, "disagree": 0}, "on_each_pair's_order": {"agree": 10, "disagree": 0, "too_close_to_tell": 5}, "mean_difference": -0.0167, "mean_absolute_difference_as_percent_of_the_mean_size": 0.4, "mean_absolute_difference_in_changes_between_members_as_percent_of_their_mean_size": 26.1}}}, {"quantity": "the energy to take off AlH₃(g), in eV", "methods_and_checks": ["r²SCAN+rVV10. Each value is one local removal from the lowest structure that a search found, with ligands from within 5 Å. What stays behind was only relaxed, so a value is an upper bound, and can jump by several eV between members with the atom that was within reach and how well its hole heals. All the methods share those structures, so their agreement doesn't make such a jump a trend in etching. None has been checked against a measurement. RPBE and rev-vdW-DF2 are single points on the r²SCAN+rVV10 structures and lattice, and of those only rev-vdW-DF2 has dispersion. The cell keeps the untreated lattice, so a modified layer can be strained. Energies have no zero-point, thermal or spin–orbit terms, and none is a barrier."], "members": [{"member": "4.3 per nm², or 1/2 for each (1×1) cell of the unreconstructed face", "note": "Bonds cut: 6 Ni–H, 3 Al–H and 6 Al–Ni. It had none of its 3 ligands, and took 3 from other atoms.", "r²SCAN+rVV10": 5.55, "RPBE": 4.01, "rev-vdW-DF2": 4.63}, {"member": "8.7 per nm², or 1 for each (1×1) cell of the unreconstructed face", "note": "Bonds cut: 6 Ni–H, 2 Al–H and 6 Al–Ni. It had 1 of its 3 ligands, and took 2 from other atoms.", "r²SCAN+rVV10": 4.96, "RPBE": 3.6, "rev-vdW-DF2": 4.14}, {"member": "13.0 per nm², or 3/2 for each (1×1) cell of the unreconstructed face", "note": "Bonds cut: 6 Al–Ni, 1 Al–Al, 4 Al–H and 3 Ni–H. It had 3 of its 3 ligands, but by the net change it left 1 of those behind, and took 1 from other atoms.", "r²SCAN+rVV10": 3.64, "RPBE": 2.33, "rev-vdW-DF2": 2.98}, {"member": "17.3 per nm², or 2 for each (1×1) cell of the unreconstructed face", "note": "Bonds cut: 6 Al–Ni, 4 Al–H and 3 Ni–H. It had 3 of its 3 ligands, but by the net change it left 1 of those behind, and took 1 from other atoms.", "r²SCAN+rVV10": 3.78, "RPBE": 2.44, "rev-vdW-DF2": 3.11}, {"member": "26.0 per nm², or 3 for each (1×1) cell of the unreconstructed face", "note": "Bonds cut: 1 Ni–H, 2 Al–Ni, 1 Al–Al and 2 Al–H. It had 3 of its 3 ligands already.", "r²SCAN+rVV10": 1.68, "RPBE": 0.66, "rev-vdW-DF2": 1.29}], "agreement": {"margin": 0.03, "all methods": {"on_each_member's_sign": {"agree": 5, "disagree": 0}, "on_each_pair's_order": {"agree": 10, "disagree": 0}}, "RPBE against r²SCAN+rVV10": {"on_each_member's_sign": {"agree": 5, "disagree": 0}, "on_each_pair's_order": {"agree": 10, "disagree": 0}, "mean_difference": -1.31, "mean_absolute_difference_as_percent_of_the_mean_size": 33.5, "mean_absolute_difference_in_changes_between_members_as_percent_of_their_mean_size": 12.0}, "rev-vdW-DF2 against r²SCAN+rVV10": {"on_each_member's_sign": {"agree": 5, "disagree": 0}, "on_each_pair's_order": {"agree": 10, "disagree": 0}, "mean_difference": -0.692, "mean_absolute_difference_as_percent_of_the_mean_size": 17.6, "mean_absolute_difference_in_changes_between_members_as_percent_of_their_mean_size": 13.5}}}]}